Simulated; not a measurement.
{"step": "Si• + NH₃ → Si–NH₂ + H", "site": "a dangling bond on Si, backed by two N and one O", "place": "4.1 Å into the amorphous Si₄O₅N₂ from interface 1, Si(001) under Si₄O₅N₂", "stack": "Si₄O₅N₂ on Si(001)", "series": ["a molecule that passivates one dangling bond and frees an H atom (at H148, a dangling bond on Si, backed by two N and one O) in a stack of Si₄O₅N₂ on Si(001), by the molecule", "the step X• + NH₃ → X–NH₂ + H (X is the site's own atom), at the dangling bonds in a stack of Si₄O₅N₂ on Si(001)"], "model": "The clean cell has 236 atoms and is 11.5 × 11.5 Å in the plane. It repeats 18 Å of Si and 11 Å of amorphous Si₄O₅N₂, with no vacuum. In the plane the Si has r²SCAN's lattice constant (a = 5.444 Å). The film is one small, fully bonded network of about 2.4 g/cm³, which stands in for the glass. The channel's atoms with one, two and three bonds to O or N number 4, 4 and 1 at interface 1, and 4, 5 and 3 at interface 2. The cell is one of 48 networks that were annealed by switching bonds under a model of springs, with six H atoms on chosen sorts of site. The learned potential PET-MAD relaxed the lowest, and r²SCAN chose among eight for a low energy, a clean gap, a small field in the channel and a usual density. The cell was aged until 47 anneals and pushes with PET-MAD proposed nothing that r²SCAN put 0.01 eV lower. r²SCAN then relaxed its atoms and its period. A real interface has many local structures, and this is only one.", "method": "Plane-wave PAW DFT in our DFT code, with waves that fade out about a cutoff of 510 eV and end at 561, the one k-point (¼, ¼, ¼) and 0.01 eV of Gaussian smearing. A model of springs sketched routes for this step, with its possible partners and the sides from which they meet. PET-MAD and another learned potential followed those, and proposed 7 routes. The meta-GGA r²SCAN took a single point at each one's top, and relaxed the ends of each, with all atoms free in a fixed lattice. It ran a climbing-image nudged elastic band of five inner images on 1 of them. The screened hybrid HSE06 then relaxed that route's ends and band again. The values in the double range-separated hybrid HISS and the long-range corrected hybrid LC-ωPBE are single points on HSE06's structures. The values in r²SCAN+rVV10 and the GGA RPBE are single points on r²SCAN's structures. The periodic images of each stage's fitted dipole are removed by this study's own model of layered dielectrics. Every functional's start, top and end were solved with a search for lower electronic states. This is one step at one site of one model, and another mechanism can be lower. The energies have no vibrations, tunnelling or temperature.", "known_errors": "Against 10 measured activation energies of H₂'s reaction with dangling bonds and of the H's loss, with zero-point terms, HSE06 was 0.35 eV off on average (16% of their size). That missed our marks, but beat predicting no change between like cases. The others' mean misses were: HISS 0.36 eV (17%), r²SCAN 0.39 eV (18%). At the Si and Ge of a channel, its barriers counted from H₂ in the gas were on average 0.33 eV too low (21%), and its energies to free an H atom 0.48 eV too high (18%). Some of the measured barriers count from H₂ dissolved in the oxide, which could move that first error by 0.1 eV (6%) either way. Those are all in Si, SiGe, SiC or SiO₂, and no other material's, passivant's or step's energy was checked. In 162 cases drawn at random, a wider search from another seed found a top over 0.1 eV lower in r²SCAN for 11, by up to 1.05 eV (65% of its barrier). In 124 cases, VASP's r²SCAN barrier on the same structures differed by 0.01 eV on average (0.9%). A site alone was relaxed once from the clean stack's structure, with no search for lower forms. ", "notes": ["In HSE06 and r²SCAN the step between the relaxed ends differs from its name, as Si147–N237 is bonded at both ends.", "In HSE06, HISS, LC-ωPBE, r²SCAN, r²SCAN+rVV10 and RPBE the start has an electron in the stack's own bands, or on atoms further from the site. Its energy then may depend on this thin cell, so no barrier or reaction energy uses it."], "conventions": "The reaction energy is the end's less the start's. Each is this route's own local minimum, with the reactants or the products side by side, and their lowest form can lie well under it. Atoms keep their numbers in the clean stack, but for added ones and the site's own H, which follow those, and z runs across the layers. Each near atom is given in one periodic image, so a bond may cross the cell's edge. An IAO charge is an atom's charge in our DFT code's intrinsic atomic orbitals.", "bonds_in_HSE06": {"broken": ["N237–H240"]}, "reverse_barrier_eV": {"HSE06": 0.18, "HISS": 0.29}, "paths": {"HSE06": {"distance_along_it_angstrom": [0.0, 1.16, 2.15, 2.92, 3.91, 4.84, 5.68], "uncorrected_energy_eV": [0.0, 0.09, 0.41, 1.53, 1.78, 1.64, 1.6], "lengths_angstrom": {"Si147–N237": [1.89, 1.86, 1.86, 1.79, 1.72, 1.71, 1.71], "N237–H240": [1.02, 1.02, 1.01, 1.18, 1.85, 2.44, 3.01]}}}, "rates": {"about": "Estimates as (kT/h) exp(−barrier/kT), with any zero-point term above, and with no entropy or tunnelling. They are for atoms that already lie as at that end, so the supply of a reactant isn't in them. A barrier under 0.15 eV has none, nor has a path with no top between its ends, or an end that is held or that lies over a dip. The isotope ratio is from the harmonic partition functions of the modes above. An error of 0.1 eV is a factor of 18 at 125 °C, and of 6 at 400 °C.", "reverse at 125 °C": {"log10_per_second": {"HSE06": 9.9, "HISS": 8.5}, "spread_in_decades": 1.9, "rate_over_that_with_D_for_every_moving_H": 0.8}, "reverse at 400 °C": {"log10_per_second": {"HSE06": 11.4, "HISS": 10.5}, "spread_in_decades": 1.2, "rate_over_that_with_D_for_every_moving_H": 0.9}}, "electrons_in_HSE06": {"gap of Si, eV": 1.13, "start": {"iao_charges": {"N237": -0.73, "H238": 0.34, "H239": 0.34, "H240": 0.33, "Si147": 1.62}, "hirshfeld_spins": {"Si56": 0.01, "Si59": 0.01, "Si66": 0.01, "Si74": 0.01}}, "top": {"iao_charges": {"N237": -0.88, "H238": 0.32, "H239": 0.29, "H240": -0.06, "Si147": 1.62}, "hirshfeld_spins": {"H240": 0.46, "N237": 0.2, "Si155": 0.1}, "localised orbitals over the valence edge of Si": [{"eV": -0.84, "spin": "up", "filling": 1.0, "largest_shares": {"H240": 0.32, "N237": 0.19}}]}, "end": {"iao_charges": {"N237": -0.97, "H238": 0.31, "H239": 0.28, "H240": 0.02, "Si147": 1.6}, "hirshfeld_spins": {"H240": 0.77}, "localised orbitals over the valence edge of Si": [{"eV": -2.09, "spin": "up", "filling": 1.0, "largest_shares": {"N237": 0.22, "N140": 0.17, "N132": 0.05}}, {"eV": -2.08, "spin": "down", "filling": 1.0, "largest_shares": {"N237": 0.25, "N140": 0.19, "N132": 0.06}}]}}, "ends_in_HSE06": {"start": [{"atom": "N237", "bonds_angstrom": {"H238": 1.018, "H240": 1.018, "H239": 1.025, "Si147": 1.89}, "bond_angles_degrees": [104.6, 106.7, 107.1, 107.9, 112.1, 118.0]}, {"atom": "H238", "bonds_angstrom": {"N237": 1.018}}, {"atom": "H239", "bonds_angstrom": {"N237": 1.025}}, {"atom": "H240", "bonds_angstrom": {"N237": 1.018}}, {"atom": "Si147", "bonds_angstrom": {"O186": 1.606, "N140": 1.685, "N132": 1.748, "N237": 1.89}, "bond_angles_degrees": [90.1, 95.0, 98.7, 115.7, 127.1, 127.2]}], "end": [{"atom": "N237", "bonds_angstrom": {"H239": 0.999, "H238": 1.005, "Si147": 1.707}, "bond_angles_degrees": [106.9, 114.6, 114.7]}, {"atom": "H238", "bonds_angstrom": {"N237": 1.005}}, {"atom": "H239", "bonds_angstrom": {"N237": 0.999}}, {"atom": "H240", "bonds_angstrom": {}}, {"atom": "Si147", "bonds_angstrom": {"O186": 1.631, "N237": 1.707, "N140": 1.724, "N132": 1.806}, "bond_angles_degrees": [86.6, 101.6, 109.3, 110.1, 119.7, 128.7]}]}, "near_atoms_in_HSE06_angstrom": {"start": {"H240": [1.16, -1.33, -0.92], "N237": [2.03, -1.05, -0.48], "Si155": [-0.59, -1.41, 1.53], "H238": [1.94, -1.35, 0.49], "O212": [-0.9, -1.9, -0.02], "O209": [0.9, -0.77, 1.8], "H239": [2.78, -1.6, -0.91], "O200": [-1.55, -0.21, 1.94], "Si147": [2.55, 0.76, -0.62], "O186": [2.36, 1.19, 0.91], "N134": [-0.43, 0.68, -2.75], "Si171": [-1.57, -2.12, -1.52], "Si183": [2.02, 0.32, 2.3], "N132": [1.96, 1.61, -2.04], "O192": [-2.89, 1.73, 0.91], "Si180": [0.43, 2.24, -2.64], "Si118": [0.37, -0.83, -3.41], "N129": [-0.24, -2.33, -2.61], "O191": [-0.15, 3.51, -1.71], "N139": [2.11, -0.88, -3.16], "H144": [-0.26, 3.99, 1.06], "N140": [4.0, 0.44, -1.42], "Si163": [3.09, 0.53, -2.95], "O198": [3.35, -0.48, 2.74], "O194": [1.7, -4.19, 1.65], "Si160": [2.98, -2.39, -3.27], "O215": [3.95, -2.55, -1.96], "O223": [1.96, -3.65, -3.15], "Si175": [5.56, -2.58, -1.67]}, "top, those over 0.1 Å from the start": {"H240": [0.0, 0.0, 0.0], "N237": [1.61, -0.76, -0.51], "Si155": [-0.52, -1.36, 1.45], "H238": [1.83, -1.35, 0.27], "O212": [-1.05, -2.06, 0.01], "O209": [0.96, -0.83, 1.96], "H239": [1.53, -1.31, -1.34]}, "end, those over 0.1 Å from the start": {"H240": [-0.22, 1.61, 0.14], "N237": [1.55, -0.73, -0.53], "H238": [1.8, -1.34, 0.23], "O212": [-0.99, -2.0, 0.01], "O209": [0.92, -0.81, 1.93], "H239": [1.58, -1.29, -1.36], "Si147": [2.43, 0.72, -0.61]}}, "run_times": ["r²SCAN relaxation in our DFT code (236 atoms): 60 s on 16 vCPUs (AMD EPYC).", "r²SCAN single point with a search for lower states in our DFT code, 2 runs (235 to 236 atoms): 93 to 466 s each on 16 vCPUs (AMD EPYC, Intel Xeon).", "sketches of the reaction's routes from a model of springs: 5 s on 2 vCPUs (Intel Xeon).", "searches for saddles and their ends with a learned potential, and not DFT (239 atoms): 168 s on one shared H100.", "r²SCAN single point in our DFT code, 7 runs (239 atoms): 62 to 287 s each on 16 vCPUs (AMD EPYC, AMD EPYC 9755, Intel Xeon, Intel Xeon 6975P-C).", "r²SCAN relaxation of a reaction's end in our DFT code, 5 runs (235 to 239 atoms): 189 to 1,348 s each on 16 vCPUs (AMD EPYC 9755, Intel Xeon).", "r²SCAN relaxation of a reaction's end in our DFT code, 10 runs (239 atoms): 17 to 32 s each on one H100.", "search of the reaction's routes with the learned potential PET-MAD (239 atoms): 1,015 s on 16 vCPUs (Intel Xeon).", "r²SCAN elastic band in our DFT code (239 atoms): 119 s on one H100.", "r²SCAN single point with a search for lower states in our DFT code, 3 runs (239 atoms): 12 to 21 s each on one H100.", "HSE06 relaxation in our DFT code (236 atoms): 245 s on 16 vCPUs (AMD EPYC).", "HSE06 single point with a search for lower states in our DFT code, 2 runs (235 to 236 atoms): 29 to 50 s each on one H200.", "HSE06 relaxation of a reaction's end in our DFT code, 2 runs (239 atoms): 25 to 37 s each on one H100.", "HSE06 elastic band in our DFT code (239 atoms): 343 s on one H100.", "HSE06 single point with a search for lower states in our DFT code, 3 runs (239 atoms): 34 to 41 s each on one H100.", "HSE06 relaxation of a reaction's end in our DFT code (235 atoms): 21 s on one H200.", "HISS single point with a search for lower states in our DFT code, 3 runs (239 atoms): 44 to 69 s each on one H100.", "HISS single point with a search for lower states in our DFT code, 2 runs (235 to 236 atoms): 48 to 78 s each on one H200.", "RPBE single point with a search for lower states in our DFT code, 3 runs (239 atoms): 13 to 16 s each on one H100.", "RPBE single point with a search for lower states in our DFT code, 2 runs (235 to 236 atoms): 75 to 147 s each on 16 vCPUs (AMD EPYC).", "r²SCAN+rVV10 single point with a search for lower states in our DFT code, 3 runs (239 atoms): 12 to 20 s each on one H100.", "r²SCAN+rVV10 single point with a search for lower states in our DFT code, 2 runs (235 to 236 atoms): 316 to 338 s each on 16 vCPUs (Intel Xeon).", "LC-ωPBE single point with a search for lower states in our DFT code, 4 runs (236 to 239 atoms): 63 to 76 s each on one H100.", "LC-ωPBE single point with a search for lower states in our DFT code (235 atoms): 110 s on one H200.", "r²SCAN displacements of hydrogen in our DFT code, 3 runs (239 atoms): 266 to 369 s each on 16 vCPUs (AMD EPYC, Intel Xeon)."]}